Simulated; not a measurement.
{"formula": "Mn2Fe4Ga2C", "space_group": "P4/mmm", "property": "Bader charges", "method": {"name": "r²SCAN, with Bader's analysis of the density", "program": "our DFT code", "known_error": "In our tests on over 100 crystals, our DFT code's and VASP's mean charges of an element differed by 0.01 e in the median, and by about 0.3 e at most, in perchlorates, where our DFT code's match a calculation with all the electrons."}, "notes": ["Sites are numbered by element in the order of the structure's list, and are given only where an element's atoms differ by 0.05 e or more.", "A Bader charge is not an oxidation state: in a salt it's usually smaller, and in an alloy it also counts how the atoms share the space.", "Our own script averages the atoms' charges, and gives any maximum of the density on a bond between two like atoms of a non-metal or metalloid to those atoms.", "Electrons between the atoms, as in an electride, count as an atom's unless the density has a maximum there.", "The remaining notes are on the crystal's structure and ground state.", "r²SCAN puts the magnetic metals Cr, Fe and Co too low in energy beside many of their compounds, so one that has been made can seem unstable, most of all where that element is among its competing phases.", "r²SCAN can give a metal moments that are too large, or that the real one lacks, and can choose the wrong order."], "values": {"mean_charges_e": {"Mn": 0.75, "Fe": 0.13, "Ga": -0.23, "C": -1.55}, "charges_of_unlike_sites_e": {"Fe1": 0.04, "Fe2": 0.22}, "mean_basin_volumes_Å3": {"Mn": 10.8, "Fe": 11.8, "Ga": 15.0, "C": 9.9}}, "structure": {"cell": {"a": 4.016, "c": 6.741}, "sites": [["Mn", "2e", 0, 0.5, 0.5], ["Fe", "2f", 0, 0.5, 0], ["Fe", "2g", 0, 0, 0.2147], ["Ga", "2h", 0.5, 0.5, 0.2347], ["C", "1b", 0, 0, 0.5]], "relaxed_in": "r²SCAN", "starting_structure": "a calculated one, made by putting other elements into a structure from the Materials Project or the Crystallography Open Database and relaxing it with the learned potential PET-OMat"}, "ground_state": {"method": "r²SCAN", "program": "our DFT code", "energy_above_hull_meV_per_atom": 42, "magnetic_order": "ferromagnetic"}, "run_times": {"this_property": ["Our DFT code, r²SCAN single point with Bader charges (9 atoms, 784 k-points, spin-polarised): 94 s on 4 vCPUs (AMD EPYC)."]}}